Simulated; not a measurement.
{"material": "amorphous SiO₂/largely crystalline HfO₂ with an oxide layer of 75% In and 25% Ta", "family": "dipole layers between amorphous silica and largely crystalline hafnia", "design": {"dopant": "Ta", "codopant": "In", "share": 75}, "added_cations_1e14_per_cm2": {"In": 5.44, "Ta": 1.81}, "method": "Learned potentials made this structure. NEP89 quenched the two films, and PET-MAD relaxed them, and then, with every mass set to 25 u, melted the middle of the stack at 5000 K, held it at 3200 K for 4.5 ps, cooled it to 1400 K in 9 ps and then to 100 K, and relaxed it. r²SCAN at 500 eV (PAW, Γ point, dipole correction) then relaxed it for up to 12 steps, towards 0.12 eV/Å. Atoms tagged 0 stayed where the potentials put them, and those tagged 2 moved as one body. The undoped stacks' and crystalline oxides' values were calculated beforehand in the DFT code, with the same PAW files. A threshold shift is the vacuum step of a blank, which is the same stack with a layer of HfO₂, less this stack's.", "check_against_measurements": "This method missed its check: for six elements, differences between mean shifts were 0.32 V off, where 0.25 was allowed and predicting no change gives 0.44. That supports a large change's direction, and not its size. The other quantities are unchecked. No measured shift was compared for In.", "limits": "There is no silicon channel, gate metal or fixed charge, and the layer was put at the interface by hand. The potentials have no explicit long-range electrostatics. PET-MAD's energies favour large dipoles more than r²SCAN's do, so it probably exaggerates differences between layers. The slab's free faces can set its gap. The melt's height is fixed by an assumed volume for each oxide, which the added thickness mostly repeats.", "note": "This is one small glass. Its step scatters from glass to glass by 0.6 to 1.2 V, depending on the layer, so only the mean of many is a prediction. A state's shares are as the DFT code divides it among the atoms, and another division would give other shares.", "zero_of_the_shifts": "The blank only adds HfO₂ to HfO₂, which should shift nothing, yet its vacuum step lies 0.26 ± 0.05 V from that of the stack with no layer, for an unknown cause. So the zero of these shifts is unsure by about that much, and those from the blank were mostly more negative than the measured ones. This layer's mean shift is negative from the blank and positive from the stack with no layer, so the calculation doesn't show which way it moves a threshold.", "threshold_shift_of_all_cells_V": {"mean": -0.159, "standard_error": 0.066, "cells": 127, "mean_from_the_stack_with_no_layer": 0.106}, "r2SCAN": {"vacuum_step_hafnia_less_silica_eV": -0.958, "slab_gap_eV": 3.416, "highest_filled_state_shares": {"O": 0.95, "Si": 0.0, "Hf": 0.05, "Ta": 0.0, "In": 0.0}, "lowest_empty_state_shares": {"O": 0.56, "Si": 0.03, "Hf": 0.06, "Ta": 0.04, "In": 0.32}, "threshold_shift_V": -0.66, "largest_force_left_eV_per_angstrom": 0.11, "dopants": {"In": {"effective_coordination_number": 4.52, "oxygen_bond_angstrom": 2.103, "share_of_its_oxygens_on_Si": 0.33, "share_of_its_oxygens_on_Hf": 0.67}, "Ta": {"effective_coordination_number": 5.81, "oxygen_bond_angstrom": 1.998, "share_of_its_oxygens_on_Si": 0.15, "share_of_its_oxygens_on_Hf": 0.69}}, "Si_O_Si_bridges": 43, "oxygens_on_one_Si": 10, "O_O_bonds": 0}, "structure_from_the_learned_potentials": {"cell_angstrom": [10.5, 10.5, 29.0], "elements": "O O O O O O Si Si O Si Si O Si Si O O O Si O O O O O Si O Si O O O O O O Si O O Si Si Si O Si O O O O Si O O O Si O O Si Si Si O Si O O O Si O Si O O O Si O O O Si O O O Hf O Hf O O Hf O O O O O Hf Hf O O O O O O Hf O Hf O O O O Hf O O O O O O Hf Hf Hf Hf O O Hf O O O Hf Hf O O O Hf O O O Hf Hf Hf O Hf O O O Hf Hf O O Hf O O O O O Hf Ta O O O Ta O O O O In O In In In O O In O O O In O", "tags": "0100101101011100000011111000011001011101100101010000111000100011111111112112211222121222121121121111222111121211222221222121222221211211121121111111111111111111111111", "positions_angstrom": [[6.141, 8.973, 7.318], [0.097, 6.262, 11.596], [9.391, 1.949, 9.078], [10.166, 5.298, 6.272], [1.145, 7.648, 9.727], [6.963, 2.756, 8.431], [8.336, 3.191, 9.201], [1.04, 10.112, 13.137], [1.742, 6.793, 5.5], [4.673, 8.672, 10.374], [8.683, 5.002, 6.878], [8.795, 0.604, 11.133], [8.279, 1.988, 11.858], [3.967, 9.297, 13.255], [5.403, 3.307, 6.473], [3.148, 7.397, 7.677], [1.824, 9.548, 8.001], [3.17, 6.574, 6.272], [3.683, 3.306, 8.451], [4.172, 9.455, 9.068], [6.247, 8.719, 10.797], [6.832, 1.572, 12.505], [8.624, 7.883, 11.324], [3.142, 3.826, 9.969], [4.411, 7.12, 10.04], [0.199, 6.823, 6.022], [8.494, 9.266, 6.594], [4.538, 7.1, 5.544], [6.724, 8.22, 5.023], [2.761, 2.681, 11.071], [6.669, 3.537, 16.614], [7.877, 6.436, 6.657], [0.592, 8.653, 8.588], [1.929, 4.969, 9.929], [10.077, 9.801, 9.072], [9.033, 0.424, 9.545], [9.93, 7.596, 12.272], [5.965, 7.282, 14.383], [7.638, 0.006, 8.832], [7.087, 7.462, 11.398], [6.662, 7.148, 12.943], [3.407, 5.007, 6.524], [8.854, 4.558, 8.452], [2.575, 6.793, 11.768], [5.357, 8.448, 5.961], [9.458, 7.372, 13.785], [4.016, 9.436, 6.303], [2.717, 1.978, 14.019], [8.147, 7.855, 5.812], [7.968, 3.675, 6.193], [6.979, 1.038, 6.485], [7.304, 10.127, 7.306], [2.065, 2.325, 12.549], [5.277, 5.784, 9.903], [5.145, 10.34, 13.605], [4.506, 4.257, 7.44], [0.11, 7.644, 7.424], [5.345, 5.358, 8.353], [1.408, 4.711, 18.251], [3.329, 9.028, 7.752], [9.567, 7.525, 5.044], [6.842, 2.643, 6.821], [8.015, 3.215, 10.79], [7.664, 0.168, 14.661], [3.867, 9.22, 11.65], [6.399, 0.798, 13.844], [4.428, 4.607, 10.656], [1.24, 0.952, 12.221], [6.725, 6.107, 10.553], [1.456, 6.383, 10.681], [0.382, 8.936, 12.229], [9.364, 2.427, 12.931], [10.347, 3.488, 23.975], [2.134, 3.504, 15.236], [8.864, 4.905, 18.283], [10.345, 10.178, 22.45], [5.096, 9.06, 22.162], [3.625, 5.972, 18.198], [4.92, 6.494, 19.816], [5.095, 6.338, 21.963], [5.096, 3.808, 22.153], [6.843, 3.489, 23.973], [9.37, 0.113, 18.079], [8.595, 9.064, 22.157], [3.412, 9.104, 18.605], [6.845, 4.927, 22.443], [10.348, 6.294, 23.915], [10.343, 1.045, 23.927], [5.356, 3.164, 19.12], [1.594, 9.058, 22.158], [10.325, 10.241, 20.307], [3.017, 2.316, 19.601], [1.594, 7.586, 23.547], [3.295, 10.391, 20.359], [1.521, 1.108, 19.866], [8.596, 3.813, 22.161], [4.414, 8.341, 16.939], [10.193, 8.867, 16.547], [6.212, 6.156, 18.053], [6.518, 8.29, 17.601], [5.103, 1.087, 21.966], [8.595, 6.341, 21.96], [3.342, 8.734, 23.977], [6.826, 0.336, 20.251], [3.355, 5.088, 20.38], [6.946, 10.169, 17.229], [10.396, 3.618, 17.714], [1.595, 2.339, 23.552], [4.933, 1.24, 19.785], [5.095, 7.588, 23.55], [0.172, 4.28, 15.718], [5.429, 5.942, 15.164], [10.347, 4.925, 22.444], [3.346, 6.292, 23.919], [1.6, 6.336, 21.961], [10.344, 8.736, 23.974], [3.345, 10.173, 22.449], [8.855, 6.309, 19.851], [6.844, 6.295, 23.918], [6.846, 8.737, 23.976], [8.596, 1.093, 21.966], [1.723, 6.315, 19.692], [1.597, 3.806, 22.157], [10.411, 5.172, 20.375], [3.346, 3.486, 23.974], [3.346, 4.924, 22.444], [8.594, 7.591, 23.545], [5.097, 2.341, 23.548], [3.348, 1.044, 23.918], [8.675, 1.009, 19.757], [1.591, 1.086, 21.969], [5.479, 8.371, 19.316], [3.227, 7.681, 20.112], [6.846, 10.179, 22.451], [7.368, 1.464, 16.592], [8.479, 7.941, 18.516], [1.485, 3.8, 13.076], [8.596, 2.34, 23.552], [0.052, 10.382, 14.412], [10.442, 2.3, 19.348], [6.85, 1.046, 23.926], [6.954, 7.991, 15.459], [1.595, 7.84, 18.138], [6.898, 4.261, 18.434], [5.659, 3.941, 14.914], [9.213, 2.108, 16.14], [7.305, 4.263, 14.131], [5.958, 1.895, 14.987], [10.386, 8.895, 18.479], [2.478, 9.618, 13.77], [7.82, 2.31, 18.497], [6.923, 5.344, 20.311], [4.487, 3.998, 13.479], [3.575, 6.61, 16.247], [2.439, 5.602, 14.935], [9.221, 3.648, 14.483], [3.436, 3.875, 18.361], [8.874, 8.942, 14.922], [4.501, 0.285, 18.186], [1.527, 10.298, 18.26], [3.047, 5.338, 12.967], [10.473, 7.592, 19.944], [3.919, 3.764, 16.241], [1.41, 2.3, 16.775], [0.328, 0.56, 16.385], [4.473, 7.929, 14.033]]}, "structure_after_r2SCAN": {"cell_angstrom": [10.5, 10.5, 29.0], "elements": "O O O O O O Si Si O Si Si O Si Si O O O Si O O O O O Si O Si O O O O O O Si O O Si Si Si O Si O O O O Si O O O Si O O Si Si Si O Si O O O Si O Si O O O Si O O O Si O O O Hf O Hf O O Hf O O O O O Hf Hf O O O O O O Hf O Hf O O O O Hf O O O O O O Hf Hf Hf Hf O O Hf O O O Hf Hf O O O Hf O O O Hf Hf Hf O Hf O O O Hf Hf O O Hf O O O O O Hf Ta O O O Ta O O O O In O In In In O O In O O O In O", "tags": "0100101101011100000011111000011001011101100101010000111000100011111111112112211222121222121121121111222111121211222221222121222221211211121121111111111111111111111111", "positions_angstrom": [[6.141, 8.973, 7.318], [0.11, 6.25, 11.581], [9.391, 1.949, 9.078], [10.166, 5.298, 6.272], [1.156, 7.649, 9.719], [6.963, 2.756, 8.431], [8.337, 3.19, 9.201], [1.063, 10.102, 13.112], [1.742, 6.793, 5.5], [4.69, 8.669, 10.367], [8.683, 5.002, 6.878], [8.792, 0.599, 11.127], [8.279, 1.986, 11.851], [3.985, 9.29, 13.244], [5.403, 3.307, 6.473], [3.148, 7.397, 7.677], [1.824, 9.548, 8.001], [3.17, 6.574, 6.272], [3.683, 3.306, 8.451], [4.172, 9.455, 9.068], [6.27, 8.714, 10.768], [6.83, 1.566, 12.484], [8.648, 7.875, 11.293], [3.153, 3.825, 9.965], [4.424, 7.117, 10.039], [0.199, 6.823, 6.022], [8.494, 9.266, 6.594], [4.538, 7.1, 5.544], [6.724, 8.22, 5.023], [2.77, 2.687, 11.065], [6.692, 3.547, 16.58], [7.877, 6.436, 6.657], [0.592, 8.653, 8.588], [1.952, 4.977, 9.921], [10.077, 9.801, 9.072], [9.034, 0.423, 9.545], [9.946, 7.587, 12.252], [5.99, 7.276, 14.356], [7.638, 0.006, 8.832], [7.11, 7.457, 11.372], [6.686, 7.15, 12.916], [3.407, 5.007, 6.524], [8.854, 4.558, 8.452], [2.58, 6.801, 11.764], [5.357, 8.448, 5.961], [9.473, 7.352, 13.762], [4.016, 9.436, 6.303], [2.73, 1.969, 13.997], [8.147, 7.855, 5.812], [7.968, 3.675, 6.193], [6.979, 1.038, 6.485], [7.304, 10.127, 7.306], [2.068, 2.321, 12.534], [5.287, 5.78, 9.904], [5.159, 10.33, 13.597], [4.506, 4.257, 7.44], [0.11, 7.644, 7.424], [5.345, 5.358, 8.353], [1.47, 4.702, 18.212], [3.329, 9.028, 7.752], [9.567, 7.525, 5.044], [6.842, 2.643, 6.821], [8.014, 3.215, 10.784], [7.692, 0.166, 14.62], [3.887, 9.221, 11.64], [6.414, 0.789, 13.825], [4.441, 4.604, 10.654], [1.269, 0.935, 12.192], [6.741, 6.1, 10.535], [1.469, 6.385, 10.673], [0.399, 8.922, 12.21], [9.38, 2.419, 12.909], [10.407, 3.497, 23.925], [2.177, 3.49, 15.231], [8.918, 4.938, 18.221], [10.405, 10.188, 22.4], [5.155, 9.069, 22.113], [3.71, 5.967, 18.148], [4.982, 6.509, 19.769], [5.154, 6.347, 21.913], [5.156, 3.818, 22.103], [6.903, 3.498, 23.923], [9.45, 0.127, 18.022], [8.655, 9.073, 22.107], [3.476, 9.12, 18.549], [6.905, 4.936, 22.394], [10.408, 6.304, 23.865], [10.403, 1.054, 23.877], [5.43, 3.149, 19.068], [1.654, 9.068, 22.108], [10.388, 10.235, 20.254], [3.076, 2.32, 19.569], [1.654, 7.595, 23.497], [3.358, 10.394, 20.301], [1.589, 1.106, 19.82], [8.656, 3.823, 22.111], [4.473, 8.358, 16.881], [10.227, 8.842, 16.503], [6.297, 6.184, 18.027], [6.58, 8.306, 17.56], [5.163, 1.097, 21.916], [8.655, 6.35, 21.911], [3.402, 8.744, 23.927], [6.891, 0.342, 20.194], [3.415, 5.103, 20.329], [7.021, 10.183, 17.199], [10.434, 3.631, 17.707], [1.655, 2.349, 23.502], [4.993, 1.241, 19.74], [5.154, 7.597, 23.5], [0.219, 4.288, 15.705], [5.467, 5.936, 15.138], [10.407, 4.934, 22.394], [3.406, 6.301, 23.869], [1.66, 6.345, 21.911], [10.403, 8.745, 23.924], [3.405, 10.182, 22.399], [8.912, 6.323, 19.806], [6.904, 6.304, 23.868], [6.905, 8.746, 23.926], [8.656, 1.102, 21.916], [1.784, 6.324, 19.64], [1.657, 3.816, 22.107], [10.461, 5.18, 20.313], [3.406, 3.495, 23.924], [3.406, 4.934, 22.394], [8.654, 7.6, 23.496], [5.157, 2.35, 23.498], [3.408, 1.053, 23.868], [8.742, 1.008, 19.705], [1.651, 1.096, 21.919], [5.521, 8.391, 19.259], [3.282, 7.691, 20.054], [6.905, 10.188, 22.401], [7.411, 1.478, 16.554], [8.534, 7.967, 18.491], [1.478, 3.792, 13.06], [8.656, 2.35, 23.502], [0.079, 10.382, 14.382], [10.51, 2.299, 19.321], [6.91, 1.055, 23.876], [6.981, 7.997, 15.422], [1.662, 7.825, 18.066], [6.962, 4.27, 18.393], [5.699, 3.932, 14.876], [9.248, 2.113, 16.087], [7.342, 4.255, 14.091], [5.975, 1.89, 14.962], [10.452, 8.889, 18.42], [2.494, 9.6, 13.753], [7.922, 2.342, 18.453], [6.984, 5.334, 20.265], [4.497, 3.997, 13.462], [3.593, 6.635, 16.214], [2.469, 5.593, 14.919], [9.28, 3.67, 14.444], [3.504, 3.874, 18.327], [8.909, 8.941, 14.886], [4.56, 0.307, 18.13], [1.592, 10.295, 18.207], [3.05, 5.331, 12.95], [10.538, 7.598, 19.888], [3.963, 3.744, 16.203], [1.46, 2.299, 16.763], [0.356, 0.579, 16.352], [4.495, 7.915, 14.002]]}, "run_times": ["melt and quench of 2 cells with the learned potential PET-MAD, 64 runs (166 atoms): 2,047 to 6,101 s each on 4 vCPUs (AMD EPYC, Intel Xeon).", "r²SCAN relaxation, 128 runs (166 atoms): 127 to 1,337 s each on 16 vCPUs (AMD EPYC, Intel Xeon).", "HSE06 single point, 4 runs (166 atoms): 655 to 1,292 s each on 16 vCPUs (AMD EPYC, Intel Xeon)."]}